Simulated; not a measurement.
{"formula": "CoIn5", "space_group": "I4/mcm", "property": "relaxed structure and formation energy", "method": {"name": "r²SCAN", "program": "dft", "known_error": "On magnetic metals in our tests, it missed measured formation enthalpies by 0.08 eV per atom and volumes by 2% on average. Its competing phases and elements may have used any of our builds. Put on one zero, their energies agreed within 0.13 meV per atom in nine of ten, but about one magnetic run in fifty ended in another state."}, "notes": ["A learned potential took the relaxation's first steps, and DFT finished it. No distortion of lower symmetry was looked for, except any that an order of spins or orbitals brings, so the crystal may be unstable against one.", "The hull is built from a list of measured and predicted phases of these elements, in the same method. Most of those were relaxed by a learned potential and then loosely by DFT, which in a few left the potential's cell as it was.", "In our tests the cohesive energies of 22 transition metals missed by 0.4 eV per atom on average, and a compound carries its elements' errors in proportion.", "The states at the Fermi level are averaged over about 0.1 eV.", "A label such as In1 counts that element's sites, in the structure's order.", "Our list of phases has no other structure of this formula, so none was compared.", "r²SCAN puts the magnetic metals Cr, Fe and Co too low in energy beside many of their compounds, so one that has been made can seem unstable, most of all where that element is among its competing phases. In our tests, the formation energies of CoSb, Co₂P, Zr₂Co, HfCo₂, FeGe, FeSi and Cr₃Si lay about 0.1 to 0.2 eV per atom above measured ones, but those of Pt's alloys with Cr or Fe (CrPt₃, FePt, FePt₃ and Fe₃Pt) lay about as far below."], "caution": "Some of these results are doubtful; see the notes after them.", "structure": {"cell": {"a": 7.08, "c": 10.592}, "sites": [["Co", "4a", 0, 0, 0.25], ["In", "4c", 0, 0, 0], ["In", "16l", 0.1552, 0.6552, 0.1447]], "relaxed_in": "r²SCAN", "before_relaxation": {"source": "a guess, made by putting other elements into a structure that a learned potential had relaxed, and scaling its cell", "space_group": "I4/mcm", "cell": {"a": 6.855, "c": 10.476}, "sites": [["Co", "4a", 0, 0, 0.25], ["In", "4c", 0, 0, 0], ["In", "16l", 0.1552, 0.6552, 0.1461]]}}, "values": {"formation_energy_eV_per_atom": 0.049, "energy_above_hull_meV_per_atom": 65, "cohesive_energy_eV_per_atom": 2.74, "band_gap_eV": 0.0, "states_at_fermi_level_per_eV_per_atom": 0.48, "unenhanced_sommerfeld_coefficient_mJ_per_K2_per_mol_of_atoms": 1.13, "density_g_per_cm3": 7.92, "volume_Å3_per_atom": 22.12, "magnetic_order": "antiferromagnetic", "kind_of_order_is_decided_in_this_method": true, "net_moment_μB_per_formula_unit": 0.0, "dimensions_of_bonding": 3, "is_polar": false, "nearest_neighbours_Å": {"Co–In": 2.65}, "neighbours": {"Co": "10 In (2 at 2.65 and 8 at 2.90 Å)", "In1": "2 Co at 2.65 Å (180° apart) and 8 In at 3.09 Å", "In2": "2 Co at 2.90 Å and 7 In at 2.93 to 3.13 Å"}, "lowest_mixture_of_other_formulas": [{"formula": "In", "space_group": "Cmce", "share_of_atoms": 0.833, "formation_energy_eV_per_atom": -0.019, "lies_below_the_elements_reference": true, "structure_is_by_analogy": true}, {"formula": "Co", "share_of_atoms": 0.167}], "energy_above_that_mixture_meV_per_atom": 65}, "notes_on_the_results": {"notes": ["The formation energy is relative to ferromagnetic fcc Co (lower in r²SCAN than its usual form) and tetragonal In.", "Only some starts reach its moments, and DFT often gives such a metal moments that the real one lacks, so this one's may not be real."]}, "run_times": {"relaxation_and_ground_state": ["The learned potential PET-OMat, first guess at the structure, which DFT may not use (12 atoms): 8 s on 4 vCPUs (AMD EPYC).", "r²SCAN single point, 12 runs (12 atoms): from 12 s (6×6×6 k-mesh, light settings) to 39 s (200 k-points, spin-polarised, light settings) on 4 vCPUs (AMD EPYC), summing to 4.9 min.", "r²SCAN single point, 10 runs (24 atoms, spin-polarised): from 13 s (100 k-points, light settings) to 66 s (108 k-points, light settings) on 16 vCPUs (AMD EPYC), summing to 4.0 min.", "r²SCAN relaxation, 4 runs (5 steps): from 8 s (12 atoms, 144 k-points) to 27 s (24 atoms, 72 k-points, spin-polarised) on 16 vCPUs (AMD EPYC), summing to 57 s.", "r²SCAN single point with band energies (24 atoms, 245 k-points, bands at 66 k-points, spin-polarised): 59 s on 16 vCPUs (AMD EPYC).", "Together these used 1.9 vCPU-hours."]}}